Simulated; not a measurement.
{"formula": "YPtSb", "space_group": "F-43m", "property": "point defect", "of": {"defect": "Sn on Sb's site"}, "method": {"name": "HSE06 supercell at one k-point, with the atoms held where r²SCAN left them after a search in PBEsol, and corrected for its size", "program": "VASP 6.6.1, with our DFT code for the band gap and the permittivities, and pydefect 0.10.1 for the correction", "known_error": "Only two deep acceptors' levels were checked, which were 0.06 and 0.13 eV deeper than measured."}, "notes": ["This method can miss carriers that trap themselves on low-spin Co in its oxides, so it may miss one on Pt here, and a shallow level may in truth be deep.", "Only the nearest neighbours are listed, so longer bonds may be left out.", "A shallow level's depth isn't the hybrid's own, since the model takes its mass and permittivity from the study in r²SCAN.", "The remaining notes are on the crystal's structure and ground state.", "The ground state's two gaps alone don't show whether spin–orbit coupling has inverted the bands.", "With spin–orbit coupling a gap in r²SCAN is usually too narrow, unless the bands are inverted, so it needn't be nearer the real one than the gap without."], "caution": "Some of these results are doubtful; see the notes after them.", "structure": {"cell": {"a": 6.585}, "sites": [["Y", "4a", 0, 0, 0], ["Pt", "4c", 0.25, 0.25, 0.25], ["Sb", "4b", 0.5, 0.5, 0.5]], "relaxed_in": "r²SCAN", "starting_structure": "a measured one from the Crystallography Open Database"}, "values": {"host_band_gap_eV": 0.79, "stable_charges": [0, -1], "transition_levels": [{"charges": "0/-1", "above_valence_band_eV": 0.01, "below_conduction_band_eV": 0.78, "kind": "shallow acceptor"}]}, "ground_state": {"method": "r²SCAN", "program": "our DFT code", "energy_above_hull_meV_per_atom": 0, "magnetic_order": "none"}, "notes_on_the_results": {"notes": ["Charges from +1 to −1 were calculated, in a supercell of 48 atoms whose images lie 11.4 Å apart. There, at one mean-value k-point, away from Γ, VASP relaxed six defect structures with PBEsol, and then, with r²SCAN, the best at each charge that the defect held. A relaxation stops, often at its first step in the second functional, once it is predicted to gain under 4 meV more in the first or 8 meV in the second, and that gain is counted. One that runs out of steps may have up to 50 meV left. The size correction (after Kumagai and Oba) uses a static permittivity of 19.3. Across a direct gap of only 0.46 eV that permittivity may be too large, and so the correction too small.", "VASP then ran HSE06 on two of the defect's structures and on the perfect cell, with the atoms held. Those are the states that were stable in r²SCAN or might become so, and the hybrid hasn't tested any other charge. The valence-band top is the perfect cell's highest level, moved by r²SCAN's step from its k-point to the true top, and the gap of 0.8 eV is HSE06's by our DFT code. These values leave out spin–orbit coupling, which narrows the ground state's gap by 0.21 eV.", "As the Fermi level rises through the gap, the defect's charge goes from 0 to −1. (0/−1) is shallow: no deeper state of its hole was found, and a hydrogen-like model with a calculated band mass of 0.32 free-electron masses binds it by roughly 0.012 eV. No positive state was found to be stable in the gap.", "Counting from the valence-band top, the study from r²SCAN's energies, in the same gap, has (0/−1) shallow, about 0.012 eV from the valence-band top by a hydrogen-like model.", "At a charge of −1, it has 4 Pt at 2.85 Å and 6 Y at 3.27 Å, where Sb had 4 Pt at 2.85 Å and 6 Y at 3.29 Å.", "In HSE06 some of the charge is in a band at a charge of 0, so that state is left out.", "These further numbers aren't settled. A state at a charge of 0 isn't counted, since some of the charge is in a band. If it is counted, then by HSE06's own states, at 0 and −1, (0/−1) lies 0.28 eV inside the valence band. The energy of so spread a hole depends on the cell. At its one k-point, the perfect crystal's highest filled level lies 0.56 eV below the valence-band top, and the hole gains up to 0.11 eV by exchange with itself.", "The remaining notes are on the crystal's structure and ground state.", "Without spin–orbit coupling, a narrow gap in r²SCAN of a compound of Sb, Te, Hg or Tl can be too wide as well as too narrow."]}, "run_times": {"this_property": ["Our DFT code, r²SCAN single point (3 atoms, 5×5×5 k-mesh): 6 s on 4 vCPUs (AMD EPYC).", "Our DFT code, HSE06 single point (3 atoms, 6×6×6 k-mesh): 9 s on 16 vCPUs (AMD EPYC).", "Our DFT code, r²SCAN single point with band energies (3 atoms, 7×7×7 k-mesh, bands at 4 k-points): 5 s on 4 vCPUs (AMD EPYC).", "Our DFT code, r²SCAN DFPT Γ-point phonons, permittivity and Born charges with their ground state (3 atoms, 8×8×8 k-mesh, further k-points of its own for the field's response): 38 s on 4 vCPUs (AMD EPYC).", "pydefect, finite-size charge corrections, 6 runs: 2 s each on 4 vCPUs, summing to 12 s.", "Its runs, timed or not, include those on the perfect crystal, and the semilocal search for the defect's structures."]}}